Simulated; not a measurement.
{"formula": "LaScCu2As4", "space_group": "P4mm", "property": "orbital make-up of the electronic states", "method": {"name": "r²SCAN, with Löwdin's projections of the states", "program": "our DFT code", "known_error": "In our tests on 61 crystals, our DFT code and VASP agreed within 0.05 eV on a centre and 1 point on a share nine times in ten, but another choice of orbitals often changes a share by 10 to 60% of itself, and typically moves a centre by 0.1 eV, or by 0.3 for an early metal's d and 0.7 for a metal's p."}, "notes": ["Our DFT code projects the states on free atoms' orbitals, made orthogonal by Löwdin's method, and our own script averages over energy, so counts and shares are approximate.", "A shell's centre is the mean energy of the middle 80% of its filled states, over all its element's atoms, and its marks are the means around their 10% and 90% points. Its count includes its share of the bonds, so a formally empty shell has one too.", "Energies are from the Fermi level, and states are counted down to −12 eV, or −17 for La 5d, Sc 3d, As 4s and As 4p. A shell may have gaps between its marks, so its centre is a mean and needn't be a level. Weight in a distant band can pull a mark far out, and the centre too.", "Densities of states are of both spins, and are converged to about 5%, except beside narrow peaks and in dips. Those at the Fermi level are averaged over about 0.1 eV, so beside a steep edge they take in its tail.", "The rest of the states lies in shells that aren't named, such as most elements' outer s, or in no orbital, as between the atoms. Most metals' empty p shells aren't projected on, so their neighbours' counts and shares take in part of that weight.", "The d shells of La and Sc are wide enough to take in part of the neighbours' states, so their weight in the filled states and at the Fermi level can be too high.", "The f shell of La is empty in the free atom, so its count is mixed in from other states, and its weight in the filled states and at the Fermi level depends much on the projection."], "structure": {"cell": {"a": 3.887, "c": 9.988}, "sites": [["La", "1a", 0, 0, 0], ["Sc", "1b", 0.5, 0.5, 0.4712], ["Cu", "2c", 0.5, 0, 0.7181], ["As", "1a", 0, 0, 0.5639], ["As", "1b", 0.5, 0.5, 0.8718], ["As", "2c", 0.5, 0, 0.2534]], "relaxed_in": "r²SCAN", "starting_structure": "a calculated one from the Open Quantum Materials Database"}, "values": {"filled_shells": {"La 5d": {"electrons_per_atom": 2.2, "centre_eV": null, "lower_mark_eV": null, "upper_mark_eV": -0.6}, "La 4f": {"electrons_per_atom": 0.2, "centre_eV": -1.76, "lower_mark_eV": -5.7, "upper_mark_eV": -0.3}, "Sc 3d": {"electrons_per_atom": 1.9, "centre_eV": -2.35, "lower_mark_eV": -7.8, "upper_mark_eV": -0.5}, "Cu 3d": {"electrons_per_atom": 9.7, "centre_eV": -3.03, "lower_mark_eV": -4.3, "upper_mark_eV": -1.6}, "As 4s": {"electrons_per_atom": 1.6, "centre_eV": -10.95, "lower_mark_eV": -12.7, "upper_mark_eV": -5.9}, "As 4p": {"electrons_per_atom": 3.7, "centre_eV": -3.22, "lower_mark_eV": -6.3, "upper_mark_eV": -0.8}}, "states_at_the_fermi_level_per_eV_per_atom": 0.23, "mean_states_per_eV_per_atom_in_ranges_from_the_fermi_level": {"−1.5 to 0 eV": 0.57, "−0.3 to 0 eV": 0.28, "0 to 0.3 eV": 0.2, "0 to 1.5 eV": 0.21}, "shares_at_the_fermi_level_percent": {"As 4p": 55, "Cu 3d": 12, "Sc 3d": 12, "La 5d": 9, "As 4s": 5, "La 4f": 3, "the rest": 4}, "states_at_the_fermi_level_per_eV_per_atom_of_its_element": {"La 5d": 0.17, "La 4f": 0.062, "Sc 3d": 0.22, "Cu 3d": 0.12, "As 4s": 0.022, "As 4p": 0.26}}, "ground_state": {"method": "r²SCAN", "program": "our DFT code", "energy_above_hull_meV_per_atom": 35, "magnetic_order": "none"}, "notes_on_the_results": {"notes": ["Part of La 5d lies far down, among the s bands, which pull its lower mark down to −9.9 eV, and can pull its centre too, which comes out at −3.07 eV, so neither is given as a value.", "Within 1.5 eV of the Fermi level the density of states, per eV and atom and averaged over about 0.1 eV, is highest (0.88) at the lower end of that range. Within 1.5 eV of the Fermi level it is lowest (0.13) at +0.55 eV."]}, "run_times": {"this_property": ["Our DFT code, r²SCAN single point with density of states (8 atoms, 324 k-points, 2,023-point k-mesh for the density of states): 21 s on 16 vCPUs (AMD EPYC)."]}}